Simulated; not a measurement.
{"formula": "Ba2Zn3In5", "space_group": "P-4m2", "property": "relaxed structure and formation energy", "method": {"name": "r²SCAN", "program": "dft", "known_error": "On alloys and other crystals with few anions or none in our tests, it missed measured formation enthalpies by 0.05 eV per atom and volumes by 1.5% on average. Its competing phases and elements may have used any of our builds. Put on one zero, their energies agreed within 0.13 meV per atom in nine of ten, but about one magnetic run in fifty ended in another state."}, "notes": ["A learned potential took the relaxation's first steps, and DFT finished it. No distortion of lower symmetry was looked for, except any that an order of spins or orbitals brings, so the crystal may be unstable against one.", "The hull is built from a list of measured and predicted phases of these elements, in the same method. Most of those were relaxed by a learned potential and then loosely by DFT, which in a few left the potential's cell as it was.", "The states at the Fermi level are averaged over about 0.1 eV.", "A label such as Zn1 counts that element's sites, in the structure's order.", "The formation energy is relative to bcc Ba, hcp Zn and tetragonal In."], "values": {"formation_energy_eV_per_atom": -0.406, "energy_above_hull_meV_per_atom": 56, "cohesive_energy_eV_per_atom": 2.45, "band_gap_eV": 0.0, "states_at_fermi_level_per_eV_per_atom": 0.39, "unenhanced_sommerfeld_coefficient_mJ_per_K2_per_mol_of_atoms": 0.91, "density_g_per_cm3": 6.5, "volume_Å3_per_atom": 26.7, "magnetic_order": "none", "dimensions_of_bonding": 3, "is_polar": false, "nearest_neighbours_Å": {"Zn–In": 2.71, "Zn–Zn": 2.73, "In–In": 2.99, "Ba–In": 3.62}, "neighbours": {"Ba": "10 In (4 at 3.62, 2 at 3.65 and 4 at 3.90 Å) and 6 Zn (2 at 3.65 and 4 at 3.67 Å)", "Zn1": "4 Zn at 2.73 Å, 4 In at 3.38 Å and 4 Ba at 3.65 Å", "Zn2": "3 In (1 at 2.71 and 2 at 2.73 Å), 2 Zn at 2.73 Å and 4 Ba at 3.67 Å", "In1": "4 Zn at 2.73 Å and 4 Ba at 3.65 Å [4 more Zn at 3.38 Å]", "In2 and In3": "8 In (4 at 2.99 and 4 at 3.38 Å) and 4 Ba at 3.90 Å [distorted cuboctahedron]", "In4": "1 Zn at 2.71 Å, 4 In at 2.99 Å and 4 Ba at 3.62 Å"}, "lowest_mixture_of_other_formulas": [{"formula": "BaZnIn3", "space_group": "I4mm", "share_of_atoms": 0.633, "formation_energy_eV_per_atom": -0.479, "structure_is_from": "the Materials Project"}, {"formula": "BaZn13", "space_group": "Fm-3c", "share_of_atoms": 0.187, "formation_energy_eV_per_atom": -0.216, "structure_is_from": "the Materials Project"}, {"formula": "BaIn2", "space_group": "Imma", "share_of_atoms": 0.18, "formation_energy_eV_per_atom": -0.655, "structure_is_from": "the Materials Project"}], "energy_above_that_mixture_meV_per_atom": 56}, "structure": {"cell": {"a": 4.782, "c": 11.678}, "sites": [["Ba", "2g", 0, 0.5, 0.236], ["Zn", "1a", 0, 0, 0], ["Zn", "2g", 0, 0.5, 0.8867], ["In", "1b", 0.5, 0.5, 0], ["In", "1c", 0.5, 0.5, 0.5], ["In", "1d", 0, 0, 0.5], ["In", "2g", 0, 0.5, 0.6545]], "relaxed_in": "r²SCAN", "before_relaxation": {"source": "a calculated one from the Alexandria database", "space_group": "P-4m2", "cell": {"a": 4.798, "c": 11.895}, "sites": [["Ba", "2g", 0, 0.5, 0.2366], ["Zn", "1a", 0, 0, 0], ["Zn", "2g", 0, 0.5, 0.8848], ["In", "1b", 0.5, 0.5, 0], ["In", "1c", 0.5, 0.5, 0.5], ["In", "1d", 0, 0, 0.5], ["In", "2g", 0, 0.5, 0.6556]]}}, "notes_on_the_results": {"notes": ["Another structure of this formula, one from Alexandria in space group Ibam, lies 31 meV per atom below the crystal. That structure has a formation energy of −0.437 eV per atom and 26.4 Å³ per atom, and is listed with 20 atoms in its primitive cell. On its own mesh of k-points, that structure's gap is zero in r²SCAN.", "No lower state came from starting with parallel spins."]}, "run_times": {"relaxation_and_ground_state": ["The learned potential PET-MAD, first guess at the structure, which DFT may not use (10 atoms): 11 s on 4 vCPUs (AMD EPYC).", "r²SCAN single point, 5 runs (10 atoms): from 11 s (128 k-points, light settings) to 23 s (384 k-points) on 4 vCPUs (AMD EPYC), summing to 86 s.", "r²SCAN relaxation, 2 runs (10 atoms, 6 steps): 11 s (144 k-points) and 22 s (384 k-points) on 16 vCPUs (AMD EPYC).", "r²SCAN single point with band energies (10 atoms, 192 k-points, bands at 104 k-points): 17 s on 16 vCPUs (AMD EPYC).", "Together these used 20 vCPU-minutes."]}}